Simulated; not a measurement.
{"formula": "SrSnCl4", "space_group": "I-4m2", "property": "Mössbauer parameters", "of": {"nucleus": "119Sn"}, "method": {"name": "r²SCAN+rVV10", "program": "our DFT code", "known_error": "In our tests its isomer shifts missed 27 measured ones by 0.12 mm/s on average, and its splittings were typically a quarter off, and too large for tin(II)."}, "notes": ["The parameters are for atoms at rest. Velocities are for the γ ray of 23.87 keV. The splitting has the sign of eQVzz, for the excited level's tabulated quadrupole moment Q of −132 mb (Stone, IAEA, INDC(NDS)-0833, 2021).", "The isomer shift is against CaSnO₃ or SnO₂, from the density at the nucleus by a straight line that is fitted to the measured shifts of 27 sites. How well it ranks similar crystals hasn't been tested.", "Spin–orbit coupling is left out, which can move the gradients at and beside Sn. In our tests it moved some heavy elements' by next to nothing, and Bi's in Bi₂Se₃ by over half.", "The remaining notes are on the crystal's structure and ground state.", "The gap of a halide in r²SCAN+rVV10 is typically 25 to 35% too narrow, by our tests.", "With spin–orbit coupling a gap in r²SCAN+rVV10 is usually too narrow, so it needn't be nearer the real one than the gap without."], "values": {"sites": {"Sn": {"isomer_shift_mm_per_s": 4.3, "quadrupole_splitting_mm_per_s": 0.08, "Vzz_1e21_V_per_m2": -0.93, "asymmetry": 0, "Vzz_axis": "along c (towards a neighbouring Cl)"}}}, "structure": {"cell": {"a": 5.652, "c": 12.87}, "sites": [["Sr", "2a", 0, 0, 0], ["Sn", "2c", 0, 0.5, 0.25], ["Cl", "4e", 0, 0, 0.226], ["Cl", "4f", 0, 0.5, 0.0304]], "relaxed_in": "r²SCAN+rVV10", "starting_structure": "a calculated one from the Alexandria database"}, "ground_state": {"method": "r²SCAN+rVV10", "program": "our DFT code", "energy_above_hull_meV_per_atom": 112, "magnetic_order": "none"}, "repeats": [{"of": "a Mössbauer calculation", "report": ["Mössbauer parameters of ¹¹⁹Sn, by VASP in r²SCAN+rVV10, for the crystal at rest and without moments. Every atom is held where it was in our DFT code's calculation of the quadrupole splitting.", "Sn: quadrupole splitting +0.07 mm/s, from Vzz = −0.88 along c (towards a neighbouring Cl) and η = 0.", "Vzz is in 10²¹ V/m², and the splitting is for Q = −132 mb.", "Spin–orbit coupling is left out, which can move the gradients at and beside Sn.", "By ABINIT in r²SCAN, with every atom held where it was in our DFT code's calculation, the isomer shift of ¹¹⁹Sn is +4.33 mm/s at Sn. ABINIT freezes the core electrons, so it has a straight-line calibration of its own, which misses 27 measured sites by 0.12 mm/s on average.", "ABINIT's shift is for our DFT code's structure, and comes from a line of its own, fitted to nearly the same measured crystals. It leaves out the dispersion correction. The number of sites follows from the structure, which the repeat holds, so it isn't checked."]}], "notes_on_the_results": {"notes": ["By Löwdin's projections, Sn's valence shell holds 1.92 s and 1.29 p electrons, of which the p orbital along the axis of Vzz holds 0.43 electrons, and the two across it 0.43 each on average. These counts move charge from anions to cations, so they compare only between sites with like neighbours, and to about 0.03 electron. In our tests an imbalance of under 0.2 electron followed the gradient poorly. In a few test crystals an s electron was worth about +3.6 mm/s of shift, and a p electron −0.4."]}, "run_times": {"this_property": ["Our DFT code, r²SCAN+rVV10 single point with electric field gradients (6 atoms, 200 k-points): 8 s on 4 vCPUs (AMD EPYC).", "Our DFT code, r²SCAN+rVV10 single point (6 atoms, 200 k-points): 22 s on 4 vCPUs (Intel Xeon).", "Together these used 2.0 vCPU-minutes."]}}